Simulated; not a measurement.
{"formula": "K5Ti2S6", "space_group": "C2/c", "property": "relaxed structure and formation energy", "method": {"name": "r²SCAN+rVV10", "program": "dft"}, "notes": ["A learned potential took the relaxation's first steps, and DFT finished it. No distortion of lower symmetry was looked for, except any that an order of spins or orbitals brings, so the crystal may be unstable against one.", "The hull is built from a list of measured and predicted phases of these elements, in the same method. Most of those were relaxed by a learned potential and then loosely by DFT, which in a few left the potential's cell as it was.", "In our tests the cohesive energies of 22 transition metals missed by 0.4 eV per atom on average, and a compound carries its elements' errors in proportion.", "A label such as K1 counts that element's sites, in the structure's order.", "The formation energy is relative to bcc K, ω-Ti (lower in r²SCAN+rVV10 than its usual form) and orthorhombic S₈.", "Our list of phases has no other structure of this formula, so none was compared.", "Without a U, the gap in r²SCAN+rVV10 of a compound with moments on an open d shell can be several times too narrow.", "r²SCAN+rVV10 can choose the wrong magnetic order, or give one to a crystal that really has none."], "caution": "Some of these results are doubtful; see the notes after them.", "structure": {"cell": {"a": 12.422, "b": 7.809, "c": 16.488, "beta": 102.04}, "sites": [["K", "4e", 0, 0.1374, 0.25], ["K", "8f", 0.0547, 0.2392, 0.999], ["K", "8f", 0.1597, 0.393, 0.7268], ["Ti", "8f", 0.227, 0.3675, 0.4283], ["S", "8f", 0.0573, 0.4608, 0.3724], ["S", "8f", 0.1432, 0.038, 0.6391], ["S", "8f", 0.2229, 0.0659, 0.4303]], "relaxed_in": "r²SCAN+rVV10", "before_relaxation": {"source": "a calculated one from the Alexandria database", "space_group": "C2/c", "cell": {"a": 12.675, "b": 8.014, "c": 16.581, "beta": 101.93}, "sites": [["K", "4e", 0, 0.14, 0.25], ["K", "8f", 0.0529, 0.2381, 0.9988], ["K", "8f", 0.1581, 0.3949, 0.7253], ["Ti", "8f", 0.2272, 0.3675, 0.4282], ["S", "8f", 0.06, 0.4613, 0.3736], ["S", "8f", 0.1454, 0.0396, 0.6398], ["S", "8f", 0.2218, 0.073, 0.4303]]}}, "values": {"formation_energy_eV_per_atom": -1.578, "energy_above_hull_meV_per_atom": 13, "cohesive_energy_eV_per_atom": 4.11, "band_gap_eV": 1.2, "gap_is_direct": false, "least_direct_gap_eV": 1.44, "density_g_per_cm3": 2.05, "volume_Å3_per_atom": 30.08, "magnetic_order": "ferromagnetic", "kind_of_order_is_decided_in_this_method": false, "net_moment_μB_per_formula_unit": 1.0, "dimensions_of_bonding": 3, "is_polar": false, "nearest_neighbours_Å": {"Ti–S": 2.24, "K–S": 3.07}, "neighbours": {"K1": "6 S (2 at 3.12, 2 at 3.22 and 2 at 3.66 Å)", "K2": "6 S at 3.14 to 3.76 Å [1 more S at 4.09 Å]", "K3": "5 S at 3.07 to 3.24 Å", "Ti": "4 S at 2.24 to 2.36 Å and 1 Ti at 2.95 Å [TiS₄ tetrahedron, angles 102 to 113°]", "S1 and S2": "1 Ti at 2.24 to 2.26 Å and 5 K at 3.07 to 3.37 Å", "S3": "2 Ti at 2.34 and 2.36 Å (78° apart) and 4 K at 3.24 to 3.76 Å"}, "shortest_distances_of_other_pairs_Å": {"K–Ti": 3.75, "K–K": 3.98}, "lowest_mixture_of_other_formulas": [{"formula": "K4TiS4", "space_group": "P-43n", "share_of_atoms": 0.769, "formation_energy_eV_per_atom": -1.569, "structure_is_by_analogy": true}, {"formula": "KTi6S8", "space_group": "P-3", "share_of_atoms": 0.128, "formation_energy_eV_per_atom": -1.707, "structure_is_by_analogy": true}, {"formula": "K2TiS3", "space_group": "C2/c", "share_of_atoms": 0.103, "formation_energy_eV_per_atom": -1.601, "structure_is_from": "the Materials Project"}], "energy_above_that_mixture_meV_per_atom": 13}, "notes_on_the_results": {"notes": ["The lowest orders that were compared lie within 1 meV per magnetic atom of each other, so in this method the crystal would order only below about 10 K, if at all, unless other pairs of spins couple more strongly.", "Through its 4 S, Ti shares an edge with 1 Ti. That count leaves out K.", "The relaxed crystal is itself among the listed phases, one from Alexandria.", "The magnetic order is undecided, since the lowest states are too close to rank with confidence.", "The band gap runs from the top of the valence bands at the zone-boundary point k = (1, 0, 0) in the majority spin to the bottom of the conduction bands at the zone-boundary point k = (0.5, 0.5, −0.5) in the other. The least direct gap within one spin lies at Γ. Here k is in the reciprocal axes of the conventional cell."], "on_the_method": {"known_error": "On compounds with a large volume per atom in our tests, it missed measured formation enthalpies by 0.06 eV per atom and volumes by 1.7% on average. Its competing phases and elements may have used any of our builds. Put on one zero, their energies agreed within 0.13 meV per atom in nine of ten, but about one magnetic run in fifty ended in another state."}}, "run_times": {"relaxation_and_ground_state": ["The learned potential PET-MAD, first guess at the structure, which DFT may not use (26 atoms): 13 s on 4 vCPUs (Intel Xeon).", "r²SCAN+rVV10 single point, 15 runs (spin-polarised): from 7 s (26 atoms, 15 k-points, light settings) to 37 s (26 atoms, 50 k-points) on 16 vCPUs (Intel Xeon), summing to 4.6 min.", "r²SCAN+rVV10 single point (26 atoms, 15 k-points, light settings): 18 s on 4 vCPUs (Intel Xeon).", "r²SCAN+rVV10 relaxation (26 atoms, 15 k-points, spin-polarised, 5 steps): 12 s on 16 vCPUs (AMD EPYC).", "r²SCAN+rVV10 single point, 3 runs (26 atoms, 15 k-points, spin-polarised, light settings): 43 to 77 s each on 16 vCPUs, summing to 2.8 min.", "r²SCAN+rVV10 single point with band energies, 2 runs (26 atoms, 50 k-points, spin-polarised): 52 s (bands at 32 k-points) and 53 s (bands at 50 k-points) on 16 vCPUs (Intel Xeon).", "Together these used 2.5 vCPU-hours."]}}